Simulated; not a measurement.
{"material": "amorphous Si₅₇P₂₇Ti₁₆ oxide", "family": "silicate glasses and oxynitrides", "design": {"base": "Si", "second": "P", "second_percent": 27, "third": "Ti", "third_percent": 16, "fourth": null, "fourth_percent": 0, "nitrogen": 0}, "nominal_atomic_percent": {"O": 68.1, "P": 8.61, "Si": 18.18, "Ti": 5.1}, "method": "One cell of this glass, which learned potentials quenched from the melt and DFT then relaxed. One cell's values scatter about the glass's. Springs kept the hot anions from pairing. So fast a quench leaves more disorder than a real glass has, and the composition may really crystallise or unmix. VASP then calculated the cells in r²SCAN+rVV10 at one k-point, without spin. A cell counts as relaxed if no force is over 0.15 eV/Å. A learned potential proposes how the ions follow a strain or a field, and directions in which it slides are pinned. That can leave one cell's modulus a fifth too high. The moduli are Voigt's averages, an upper bound. Neighbours are counted within 1.32 times the cation's usual distance to its three nearest anions, and their means are over the cations. The mean bond length averages each kind of bond's median. The formation energy is from the elements' crystals and molecules, whose runs had their own cutoff and k-meshes, with no correction. The electrons' responses are plain r²SCAN's. The spectrum is of independent electrons on a finer mesh, with the empty bands raised by HSE06's shift. Tauc's line is fitted where α is 30,000 to 200,000 per cm, and no gap is given where it ends well below the cells' lowest transitions. The index is at 633 nm, from ε∞ in a finite field, with that spectrum's dispersion.", "check_against_measurements": {"summary": "Against measurements on dense films and bulk glasses of oxides and oxynitrides, this method's mean error, and its root-mean-square error in a change, were: density 1% low and 5% (45 cases); Young's modulus 18% low and 21% (29 cases); index 1% high and 3% (34 cases); dielectric constant κ 3% low and 37% (76 cases); Tauc gap 13% low and 23% (31 cases, and 1 with no value). Over amorphous materials of all sorts, they were 1% high and 2% for 50 bond lengths, and 1% high and 13% for 53 coordination numbers. No formation energy or thermal conductivity was compared.", "properties": {"density": {"bar": "met", "least_change_taken_as_resolved": "12%"}, "Young's modulus": {"bar": "missed, with an error in a change of 21% (23% among films), against a bar of 11% and 64% for predicting no change", "least_change_taken_as_resolved": "26%"}, "refractive index": {"bar": "missed, with an error in a change of 4.1% among films, against a bar of 3.5% and 19% for predicting no change", "least_change_taken_as_resolved": "7%"}, "dielectric constant κ": {"bar": "missed, with an error in a change of 37% (45% among films), against a bar of 15% and 90% for predicting no change", "least_change_taken_as_resolved": "45%"}, "Tauc gap": {"bar": "missed, with an error in a change of 23%, against a bar of 9% and 39% for predicting no change", "least_change_taken_as_resolved": "26%"}, "mean bond length": {"bar": "missed, with an error in a change of 2.7% among films, against a bar of 2% and 22% for predicting no change", "least_change_taken_as_resolved": "4%"}, "mean coordination number": {"bar": "missed, with an error in a change of 13% (15% among films), against a bar of 10% and 69% for predicting no change", "least_change_taken_as_resolved": "17%"}}}, "atoms_in_the_cell": {"O": 66, "P": 8, "Si": 18, "Ti": 5}, "density_g_per_cm3": 2.332, "youngs_modulus_gpa": 61.509, "mean_coordination": 4.129, "mean_bond_length_angstrom": 1.637, "formation_energy_ev_per_atom": -2.824, "static_dielectric_constant": 5.027, "refractive_index": 1.554, "tauc_gap_ev": 3.899, "bulk_modulus_gpa": 34.466, "shear_modulus_gpa": 25.574, "electronic_dielectric_constant": 2.369, "hse06_gap_between_levels_at_gamma_ev": 4.213, "failures": [], "structure_from_the_learned_potential": {"cubic_cell_side_angstrom": 11.359, "positions_angstrom": {"O": [[2.543, 2.772, 3.767], [4.312, 4.521, 8.671], [1.735, 4.936, 9.1], [2.331, 10.69, 0.588], [8.195, 6.181, 6.364], [3.477, 11.305, 2.771], [4.624, 9.945, 4.715], [10.724, 10.09, 4.872], [7.735, 1.455, 8.45], [2.741, 2.868, 10.202], [3.162, 1.647, 1.06], [9.031, 8.088, 4.993], [5.588, 6.721, 9.601], [4.15, 4.061, 0.592], [7.458, 10.287, 1.123], [1.978, 9.927, 4.983], [10.233, 10.786, 1.459], [9.413, 1.598, 10.361], [3.485, 6.84, 8.143], [4.91, 6.176, 1.791], [9.402, 8.755, 0.238], [8.173, 10.648, 9.998], [9.839, 5.814, 4.489], [5.796, 6.089, 7.039], [7.356, 6.087, 11.155], [3.321, 4.978, 4.851], [2.559, 2.833, 7.609], [10.76, 5.971, 8.911], [9.938, 0.073, 8.262], [6.543, 5.081, 4.799], [8.103, 1.265, 2.323], [0.959, 0.922, 5.369], [10.556, 6.903, 6.641], [0.722, 7.809, 9.761], [0.69, 10.479, 7.171], [11.141, 5.22, 2.269], [1.347, 7.698, 7.409], [10.384, 2.383, 1.224], [8.35, 10.291, 3.684], [9.165, 3.648, 3.108], [1.24, 0.835, 2.394], [8.013, 7.04, 8.87], [6.685, 3.71, 10.014], [0.577, 5.763, 0.014], [11.123, 3.596, 10.21], [3.529, 8.733, 6.689], [8.885, 4.037, 11.346], [4.402, 8.893, 2.367], [6.018, 11.136, 2.944], [1.62, 3.844, 1.177], [4.729, 3.743, 3.11], [7.154, 4.034, 7.076], [0.515, 10.414, 9.822], [10.398, 1.422, 3.642], [3.508, 0.051, 6.577], [6.94, 8.458, 10.714], [2.057, 6.212, 2.027], [4.415, 2.708, 5.333], [0.154, 3.697, 4.366], [10.115, 8.585, 2.683], [0.448, 8.783, 0.907], [10.359, 8.821, 8.265], [5.137, 1.94, 8.008], [3.048, 7.937, 0.087], [2.812, 9.126, 9.028], [6.608, 4.155, 1.32]], "P": [[6.862, 5.285, 6.198], [2.738, 8.164, 7.887], [2.474, 0.357, 1.654], [1.05, 5.29, 1.4], [7.081, 7.084, 9.986], [9.454, 6.755, 5.653], [3.68, 3.671, 4.293], [10.456, 9.337, 1.302]], "Si": [[2.837, 3.79, 8.874], [8.817, 0.583, 9.281], [0.323, 5.082, 9.872], [7.567, 11.103, 2.508], [11.244, 7.444, 8.292], [9.979, 2.88, 11.113], [9.585, 9.339, 4.037], [8.042, 9.579, 11.186], [5.122, 4.588, 1.788], [0.679, 10.7, 5.584], [4.837, 6.018, 8.352], [10.409, 4.544, 3.613], [11.064, 10.281, 8.44], [7.357, 4.459, 11.291], [3.405, 10.047, 5.731], [2.909, 3.09, 0.42], [4.684, 10.272, 3.135], [9.463, 2.113, 2.554]], "Ti": [[3.821, 1.81, 6.798], [0.785, 1.96, 3.925], [6.626, 2.843, 8.415], [1.55, 9.088, 10.658], [3.582, 7.432, 1.622]]}}, "structure_relaxed_by_dft": {"cubic_cell_side_angstrom": 11.341, "positions_angstrom": {"O": [[2.553, 2.741, 3.758], [4.294, 4.516, 8.656], [1.726, 4.947, 9.087], [2.33, 10.669, 0.594], [8.163, 6.177, 6.339], [3.459, 11.296, 2.771], [4.614, 9.921, 4.693], [10.699, 10.087, 4.877], [7.723, 1.44, 8.431], [2.732, 2.872, 10.182], [3.139, 1.645, 1.055], [9.015, 8.077, 4.981], [5.592, 6.704, 9.581], [4.138, 4.063, 0.6], [7.455, 10.269, 1.113], [1.969, 9.918, 4.945], [10.228, 10.763, 1.436], [9.402, 1.583, 10.357], [3.483, 6.849, 8.145], [4.911, 6.178, 1.798], [9.404, 8.722, 0.246], [8.198, 10.611, 9.972], [9.831, 5.803, 4.501], [5.774, 6.072, 7.017], [7.347, 6.064, 11.132], [3.291, 4.948, 4.868], [2.53, 2.837, 7.579], [10.72, 5.964, 8.903], [9.952, 0.097, 8.239], [6.528, 5.066, 4.781], [8.097, 1.27, 2.297], [0.961, 0.935, 5.377], [10.518, 6.901, 6.639], [0.709, 7.798, 9.755], [0.717, 10.441, 7.16], [11.129, 5.226, 2.276], [1.334, 7.673, 7.406], [10.396, 2.382, 1.233], [8.335, 10.277, 3.667], [9.152, 3.647, 3.101], [1.223, 0.822, 2.388], [8.016, 7.025, 8.86], [6.667, 3.702, 9.996], [0.565, 5.754, 0.02], [11.113, 3.585, 10.195], [3.495, 8.714, 6.664], [8.876, 4.014, 11.339], [4.404, 8.902, 2.32], [6.003, 11.138, 2.92], [1.609, 3.843, 1.182], [4.709, 3.748, 3.119], [7.132, 4.028, 7.062], [0.512, 10.398, 9.821], [10.38, 1.41, 3.648], [3.496, 0.043, 6.572], [6.941, 8.43, 10.7], [2.067, 6.201, 2.011], [4.409, 2.696, 5.337], [0.165, 3.692, 4.354], [10.124, 8.58, 2.684], [0.467, 8.763, 0.911], [10.335, 8.82, 8.254], [5.105, 1.959, 8.031], [3.052, 7.898, 0.061], [2.791, 9.125, 9.002], [6.596, 4.135, 1.33]], "P": [[6.84, 5.271, 6.18], [2.721, 8.153, 7.871], [2.462, 0.36, 1.654], [1.045, 5.289, 1.401], [7.079, 7.061, 9.969], [9.427, 6.747, 5.647], [3.667, 3.653, 4.3], [10.457, 9.315, 1.298]], "Si": [[2.818, 3.79, 8.85], [8.819, 0.579, 9.26], [0.312, 5.079, 9.857], [7.554, 11.095, 2.492], [11.208, 7.434, 8.282], [9.977, 2.864, 11.101], [9.572, 9.329, 4.032], [8.047, 9.551, 11.165], [5.113, 4.584, 1.798], [0.681, 10.69, 5.575], [4.824, 6.009, 8.336], [10.396, 4.543, 3.613], [11.06, 10.272, 8.423], [7.346, 4.436, 11.282], [3.394, 10.031, 5.71], [2.897, 3.092, 0.419], [4.675, 10.267, 3.116], [9.458, 2.111, 2.553]], "Ti": [[3.808, 1.808, 6.801], [0.785, 1.956, 3.919], [6.619, 2.832, 8.401], [1.555, 9.075, 10.638], [3.581, 7.427, 1.609]]}}, "run_times": ["melt and quench on the learned potential PET-MAD-S 1.6 (with VASP's single points, to correct its pressure), 6 runs (97 to 104 atoms): 4,003 to 10,750 s each on 4 vCPUs (AMD EPYC, Intel Xeon).", "r²SCAN+rVV10 relaxation in VASP, 6 runs (97 to 104 atoms): 229 to 1,303 s each on 16 vCPUs (AMD EPYC, Intel Xeon).", "r²SCAN response to a field in VASP, 4 runs (97 to 104 atoms): 1,793 to 2,028 s each on 16 vCPUs (AMD EPYC).", "r²SCAN+rVV10 force constants in VASP, 4 runs (97 to 104 atoms): 531 to 813 s each on 16 vCPUs (AMD EPYC, Intel Xeon).", "r²SCAN+rVV10 elastic constants in VASP, 6 runs (97 to 104 atoms): 764 to 2,145 s each on 16 vCPUs (AMD EPYC, Intel Xeon).", "HSE06 levels in VASP, 4 runs (97 to 104 atoms): 189 to 265 s each on 16 vCPUs (AMD EPYC).", "r²SCAN optical spectrum in VASP, 4 runs (97 to 104 atoms): 701 to 993 s each on 16 vCPUs (AMD EPYC).", "r²SCAN response to a field in VASP (again, by damped steps, as the Born charges had missed their sum rule), 3 runs (97 to 104 atoms): 1,329 to 1,448 s each on 16 vCPUs (Intel Xeon)."]}